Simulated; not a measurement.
{"formula": "K2Np2Se5", "space_group": "Cmce", "property": "electric field gradients and quadrupole couplings", "method": {"name": "r²SCAN+rVV10", "program": "dft", "known_error": "In our tests on 74 crystals, none a known magnet or with a U, 83 quadrupole couplings lay typically 10% from the measured ones, but small ones can be far off, and in four salts with nearly degenerate d orbitals Fe's Mössbauer splittings were mostly 1.6 to 3 times too large."}, "notes": ["The gradients are for atoms at rest. Vzz is the tensor's principal value of largest size. A coupling is the size of eQVzz/h, for the isotope's tabulated quadrupole moment Q (Stone, IAEA, INDC(NDS)-0833, 2021). A site's number counts its element's sites in the structure's order.", "Spin–orbit coupling is left out, which can move the gradients at and beside Np. In our tests it moved some heavy elements' by next to nothing, and Bi's in Bi₂Se₃ by over half.", "The gradients are those of the magnetic state, whose order, uneven filling of the orbitals or slight distortion can give a site a gradient or an asymmetry that the structure's symmetry forbids. Where it makes a site's atoms differ, the largest is given. An NQR line leaves out the hyperfine field of that order, which would split it.", "The remaining notes are on the crystal's structure and ground state.", "A partly filled 5f shell has several states in r²SCAN, and a calculation can end in one that is up to 0.1 eV per atom above the lowest, with another gap and another ranking of the magnetic orders.", "The ground state's moments on neptunium are the spins alone, without the orbital moments that spin–orbit coupling brings. The real moments on neptunium, and their order, may be quite different, or they may vanish.", "r²SCAN puts the filled 5f levels of neptunium too high and the empty ones too low, which can close a gap, and then makes its magnetic order unreliable.", "r²SCAN+rVV10 can give a metal moments that are too large, or that the real one lacks, and can choose the wrong order."], "caution": "Some of these results are doubtful; see the notes after them.", "structure": {"cell": {"a": 15.739, "b": 7.92, "c": 7.995}, "sites": [["K", "8d", 0.2054, 0, 0], ["Np", "8f", 0, 0.1702, 0.3511], ["Se", "4a", 0, 0, 0], ["Se", "16g", 0.1145, 0.1459, 0.6461]], "relaxed_in": "r²SCAN+rVV10", "starting_structure": "a calculated one from the Alexandria database"}, "values": {"sites": {"K": {"Vzz_1e21_V_per_m2": -1.64, "asymmetry": 0.68, "Vzz_axis": "along a (towards a neighbouring Se)", "isotope": "39K", "quadrupole_coupling_size_MHz": 2.38, "highest_NQR_line_MHz": 1.28}, "Np": {"Vzz_1e21_V_per_m2": null}, "Se1": {"Vzz_1e21_V_per_m2": -8.94, "asymmetry": 0.42}, "Se2": {"Vzz_1e21_V_per_m2": 6.38, "asymmetry": 0.79}}}, "ground_state": {"method": "r²SCAN+rVV10", "program": "dft", "energy_above_hull_meV_per_atom": 63, "magnetic_order": "ferromagnetic", "kind_of_order_is_decided_in_this_method": false}, "notes_on_the_results": {"notes": ["In 10²¹ V/m², Vzz comes out as −10.0 (asymmetry 0.66) at Np. That isn't given as a value, since the f shell may be partly filled, and this calculation can't be relied on for which of its orbitals are filled.", "At Se1 and Se2, a coarser mesh of k-points may change the gradient by up to a quarter, or by 0.04 × 10²¹ V/m² where it is small.", "The remaining notes are on the crystal's structure and ground state.", "The magnetic order is undecided, since the lowest states are too close to rank with confidence.", "The ground state's bands, in r²SCAN+rVV10, touch or overlap only slightly, and that functional can close a real gap.", "Spin–orbit coupling takes the ground state's density of states at the Fermi level from 0.06 to 0.13 per eV per atom."]}, "run_times": {"this_property": ["r²SCAN+rVV10 single point with electric field gradients, 2 runs (18 atoms, spin-polarised): 4.2 min (200 k-points) and 7.0 min (384 k-points) on 16 vCPUs (Intel Xeon)."]}}